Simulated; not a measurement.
{"formula": "C8H20N2O2S", "space_group": "C2/c", "property": "band gap", "method": {"name": "HSE06, without phonons or spin–orbit coupling, but for the values that name the coupling", "program": "dft", "known_error": "In our tests on crystals of molecules or rare-gas atoms, HSE06's gap was 2 to 4.6 eV narrower than our G₀W₀'s and 3.8 narrower than one measured band gap, though 0.3 above one edge of absorption."}, "notes": ["Coordinates of k are in the reciprocal axes of the conventional cell."], "values": {"band_gap_eV": 6.92, "gap_type": "direct", "valence_top_at": "Γ", "conduction_bottom_at": "Γ", "least_direct_gap_eV": 6.92, "band_gap_with_spin_orbit_eV": 6.92}, "structure": {"cell": {"a": 8.045, "b": 6.296, "c": 21.924, "beta": 100.8}, "sites": [["C", "8f", 0.0059, 0.2376, 0.3306], ["C", "8f", 0.0281, 0.0342, 0.9148], ["C", "8f", 0.0582, 0.3535, 0.4419], ["C", "8f", 0.0904, 0.1812, 0.3969], ["H", "8f", 0.0007, 0.0974, 0.3006], ["H", "8f", 0.0775, 0.3635, 0.0575], ["H", "8f", 0.049, 0.1579, 0.8821], ["H", "8f", 0.1076, 0.0284, 0.5849], ["H", "8f", 0.0996, 0.5091, 0.4287], ["H", "8f", 0.1242, 0.2903, 0.1704], ["H", "8f", 0.0927, 0.0803, 0.9613], ["H", "8f", 0.1227, 0.3194, 0.4893], ["H", "8f", 0.2114, 0.3596, 0.2968], ["H", "8f", 0.227, 0.1692, 0.3975], ["O", "8f", 0.1313, 0.3293, 0.7277], ["N", "8f", 0.0993, 0.4108, 0.3069], ["S", "4e", 0, 0.5558, 0.25]], "relaxed_in": "r²SCAN+rVV10", "starting_structure": "a measured one from the Crystallography Open Database"}, "ground_state": {"method": "r²SCAN+rVV10", "program": "dft", "energy_above_hull_meV_per_atom": 117, "band_gap_eV": 5.81, "magnetic_order": "none"}, "notes_on_the_results": {"notes": ["The valence bands are as high at the zone-boundary point k = (0.5, 0.5, 0), to within 0.01 eV.", "Spin–orbit coupling doesn't change the gap in r²SCAN on this structure, and so is taken not to change HSE06's.", "The remaining notes are on the crystal's structure and ground state.", "Its volume ends 10% smaller than in the measured structure from which it began. The calculation leaves out thermal and zero-point expansion."]}, "run_times": {"this_property": ["HSE06 single point with band energies (66 atoms, 15 k-points, bands at 5 k-points): 33 s on 16 vCPUs (Intel Xeon).", "r²SCAN single point, 2 runs (66 atoms): 9 s (21 k-points) and 42 s (90 k-points) on 16 vCPUs (Intel Xeon).", "r²SCAN single point with band energies, 2 runs (66 atoms, 21 k-points): 11 s (bands at 24 k-points) and 25 s (bands at 65 k-points) on 16 vCPUs (Intel Xeon).", "r²SCAN+SOC single point with band energies (66 atoms, 21 k-points, with a search for the band edges over many further k-points): 50 s on 16 vCPUs (Intel Xeon).", "Together these used 45 vCPU-minutes.", "Of these, the runs added for a study of the band edges with spin–orbit coupling (methods run: r²SCAN, r²SCAN+SOC) used 37 vCPU-minutes.", "A calculation may also rest on runs that weren't added for it."]}}